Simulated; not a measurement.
{"formula": "AlAsO4", "space_group": "P3_121", "property": "point defect", "of": {"defect": "interstitial O"}, "method": {"name": "r²SCAN supercell at one k-point, searched from several starting structures in PBEsol, corrected for its size, and set against HSE06's band edges", "program": "VASP 6.6.1, with our DFT code for the band edges and the permittivity, and pydefect 0.10.1 for the correction", "known_error": "This sort of defect wasn't checked systematically, but donors' levels deeper than 0.1 eV were 0.4 eV from measured ones on average, and anion vacancies' 0.6 eV; formation energies were 0.5 eV off for Schottky and Frenkel pairs, nearly all in halides, and a like calculation of neutral oxygen vacancies was 0.8 eV off."}, "notes": ["Charges from +2 to −2 were calculated, in a supercell of 72 atoms whose images lie 10.1 Å apart. There, at one k-point, VASP relaxed 16 defect structures with PBEsol, and then, with r²SCAN, the best at each charge that the defect held. A relaxation stops, often at its first step in the second functional, once it is predicted to gain under 4 meV more in the first or 8 meV in the second, and that gain is counted. One that runs out of steps may have up to 50 meV left. The size correction (after Kumagai and Oba) uses a static permittivity of 4.9 to 5.0 by axis.", "The remaining notes are on the crystal's structure and ground state.", "The gap in r²SCAN is typically 20 to 30% too narrow, by our tests."], "caution": "Some of these results are doubtful; see the notes after them.", "values": {"host_band_gap_eV": 6.28, "stable_charges": [1, 0, -1, -2], "transition_levels": [{"charges": "+1/0", "above_valence_band_eV": 1.62, "below_conduction_band_eV": 4.66}, {"charges": "0/-1", "above_valence_band_eV": 3.5, "below_conduction_band_eV": 2.78}, {"charges": "-1/-2", "above_valence_band_eV": 4.18, "below_conduction_band_eV": 2.1}], "formation_energy_with_fermi_level_at_valence_band_top_eV": {"+2": 1.94, "+1": 1.68, "0": 3.29, "-1": 6.79, "-2": 10.98}, "formation_energy_with_fermi_level_in_mid_gap_eV": 3.29, "growth_for_these_energies": {"favours_the_defect": "most", "chemical_potentials_from_elements_at_0_K_eV": {"O": -1.1}, "in_equilibrium_with": ["O₂ gas at 1000 K and 1 bar"]}, "opposite_growth": {"chemical_potentials_from_elements_at_0_K_eV": {"O": -1.57}, "in_equilibrium_with": ["solid AlAsO₃ from Alexandria"], "adds_to_formation_energy_eV": 0.47}, "unpaired_electrons": {"+1": 1, "0": 0, "-1": 1, "-2": 0}, "capture_of_a_carrier": {"charge_before": -1, "captures": "hole", "zero_phonon_line_eV": 3.5, "relaxation_energy_eV": 2.3, "mean_phonon_energy_meV": null, "huang_rhys_factor": null, "classical_barrier_to_nonradiative_capture_eV": null, "emission_peak_if_radiative_eV": 1.2, "emission_width_at_300_K_eV": 0.86}}, "structure": {"cell": {"a": 5.035, "c": 11.265}, "sites": [["Al", "3a", 0.4576, 0, "1/3"], ["As", "3b", 0.4557, 0, "5/6"], ["O", "6c", 0.1087, 0.7019, 0.2809], ["O", "6c", 0.1178, 0.7138, 0.7866]], "relaxed_in": "r²SCAN", "starting_structure": "a measured one from the Crystallography Open Database"}, "ground_state": {"method": "r²SCAN", "program": "our DFT code", "energy_above_hull_meV_per_atom": 0, "magnetic_order": "none"}, "notes_on_the_results": {"notes": ["Aligned by the mean electrostatic potential, HSE06's valence-band top lies 0.87 eV below r²SCAN's, and its conduction-band bottom 0.40 eV above r²SCAN's, whose gap is 5.01 eV with the supercell's settings. Unless it is said below, a deep level stays put while those edges move, so its depth changes by that edge's shift.", "At a charge of −2, it has 1 As at 1.82 Å and 2 Al at 1.95 Å, and one O atom has moved 1.2 Å away from it. At a charge of −1, with one unpaired electron and 91% of the atoms' spin on two O, it has 1 As at 1.80 Å, 1 Al at 1.90 Å and 1 O at 2.07 Å, and one O atom has moved 1.0 Å away from it. At a charge of 0, it has 1 O at 1.51 Å and 1 Al at 1.79 Å. At a charge of +1, with one unpaired electron and 92% of the atoms' spin on two O, it has 1 O at 1.35 Å, and 2 O atoms have moved 0.6 to 0.8 Å away from it.", "At a charge of +2 it or the atoms near it can rearrange, but the best such structure that was found misses being stable by 0.26 eV where it comes nearest: it has 2 O at 1.45 to 1.51 Å.", "At a charge of −1 the defect can capture a hole from the valence-band top, which frees 3.50 eV. The atoms then rearrange, by 18.0 amu^½ Å in mass-weighted distance, and give 2.30 eV to phonons, so the emission peaks at 1.20 eV. Of that relaxation, 0.31 eV is the correction for the cell's size, mostly for the ions' polarisation beyond it. The motion and its forces are only those within the cell. An atom moves by 1.5 Å or more, so that distance is too long if a like site lies nearer. By the forces that set off that motion, the phonons' mean energy is 33 meV, and so the Huang–Rhys factor is 70. That makes the band 0.65 eV wide at half its height in the cold, and 0.86 eV at 300 K. The two states' parabolas cross 0.16 eV up, which is the classical barrier to capture without light. Any error in HSE06's gap passes into these energies. One pair of parabolas doesn't describe so long a move, so the phonons' energy, the Huang–Rhys factor and the barrier can't be trusted. The hole is taken from its band's edge, though by this method it first traps itself in this crystal, by 0.84 eV, which would lower the zero-phonon line by as much. In our tests in GaN, this method's emission peaks were 0.15 to 0.9 eV too low.", "O₂ is taken as no richer than at 1000 K and 1 bar, and all else is at 0 K. With the Fermi level less than 0.79 eV below the conduction-band bottom its energy is below zero, so it would form until it had pushed the Fermi level back.", "The size correction reaches 1.6 eV, so the energy at a charge of +2 is less sure. Each charge's spin was chosen in PBEsol, at a k-point that splits degenerate levels, so a higher one may be the true one. Only a few of its possible places were calculated, so a lower one may have been missed. Only the nearest neighbours are listed, so longer bonds may be left out. HSE06 often makes so wide a gap too narrow, by a few tenths of an eV or, in the widest, by over 2 eV, so levels may lie further from one edge or both than is given, and one just inside the true gap may be missed. The edges' error also passes into the formation energies of charged states, and of those with a shallow or localised carrier."]}, "run_times": {"this_property": ["Our DFT code, r²SCAN single point (18 atoms, 50 k-points): 6 s on 4 vCPUs (Intel Xeon).", "Our DFT code, HSE06 single point with band energies (18 atoms, 36 k-points, bands at 1 k-point): 31 s on 16 vCPUs (Intel Xeon).", "Our DFT code, r²SCAN single point with band energies (18 atoms, 72 k-points, bands at 4 k-points): 9 s on 4 vCPUs (Intel Xeon).", "Our DFT code, r²SCAN DFPT Γ-point phonons, permittivity and Born charges with their ground state (18 atoms, 50 k-points, 72-point k-mesh for the field's response in a reduced basis): 7.9 min on 16 vCPUs (Intel Xeon).", "pydefect, finite-size charge corrections, 16 runs: 2 to 4 s each on 4 vCPUs, summing to 42 s.", "Its runs, timed or not, include those on the perfect crystal, and any on an element, but not those behind its hull of competing phases."]}}